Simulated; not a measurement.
{"material": "amorphous Si₃₈Se₆₂", "family": "infrared chalcogenide glasses", "design": {"base": "Se", "second": "Si", "second_percent": 38, "third": null, "third_percent": 0, "fourth": null, "fourth_percent": 0}, "nominal_atomic_percent": {"Se": 62.0, "Si": 38.0}, "method": "A learned potential (a NEP) cooled 6 melts of about 100 atoms (starting temperature 1200 K) at 0.7 K/ps, under 0.3 GPa, and another, PET-MAD, annealed them. r²SCAN+rVV10 then relaxed each glass's atoms and volume at 0 K. The melts were cooled under a load, which was chosen to bring six trial glasses near their measured densities. So fast a quench leaves more disorder than a real glass has, and the composition may really crystallise or unmix. VASP then calculated the cells in r²SCAN+rVV10 at one k-point, without spin. A cell counts as relaxed if no force is over 0.15 eV/Å. A learned potential proposes how the ions follow a strain or a field, and directions in which it slides are pinned. That can leave one cell's modulus a fifth too high. The moduli are Voigt's averages, an upper bound. Neighbours are counted within 0.4 Å of the sum of their covalent radii but not across four-membered rings, and their means are over the atoms. The mean bond length averages each kind of bond's median. The formation energy is from the elements' crystals and molecules, whose runs had their own cutoff and k-meshes, with no correction. The electrons' responses are plain r²SCAN's. The spectrum is of independent electrons on a finer mesh, with the empty bands raised by HSE06's shift. Tauc's line is fitted where α is 100,000 to 400,000 per cm. The index is at 1550 nm, from that spectrum alone. The index leaves out the defects' absorption, below the Tauc gap or under 0.25 eV in r²SCAN. A nearly gapless cell's index can be a fifth from the others'.", "check_against_measurements": {"summary": "Against measurements on chalcogenide films and glasses, this method's mean error, and its root-mean-square error in a change, were: density 3% low and 4% (32 cases, and 1 with no value); Young's modulus 14% low and 20% (32 cases); index 7% high and 11% (18 cases); dielectric constant κ 4% high and 24% (8 cases, and 2 with no value); Tauc gap 22% low and 29% (27 cases). Over amorphous materials of all sorts, they were 1% high and 2% for 50 bond lengths, and 1% high and 13% for 53 coordination numbers. Between like materials the Tauc gap did no better than predicting no change. There were too few cases to judge dielectric constant κ. No formation energy or thermal conductivity was compared.", "properties": {"density": {"bar": "met", "least_change_taken_as_resolved": "10%"}, "Young's modulus": {"bar": "missed, with an error in a change of 20%, against a bar of 13% and 44% for predicting no change", "least_change_taken_as_resolved": "22%"}, "refractive index": {"bar": "missed, with an error in a change of 11%, against a bar of 3.5% and 22% for predicting no change", "least_change_taken_as_resolved": "13%"}, "mean bond length": {"bar": "missed, with an error in a change of 2.7% among films, against a bar of 2% and 22% for predicting no change", "least_change_taken_as_resolved": "4%"}, "mean coordination number": {"bar": "missed, with an error in a change of 13% (15% among films), against a bar of 10% and 69% for predicting no change", "least_change_taken_as_resolved": "17%"}}, "failed": {"Tauc gap, between like materials": "an error in a change of 29%, against a bar of 9% and 24% for predicting no change"}}, "remarks": ["Tauc's line is fitted to the cells' mean r²SCAN spectrum of independent electrons, raised by that much, where α is 100,000 to 400,000 cm⁻¹."], "density_g_per_cm3": {"mean": 3.198, "standard_error": 0.02, "cells": 6}, "youngs_modulus_gpa": {"mean": 15.847, "standard_error": 0.721, "cells": 6}, "refractive_index": {"mean": 2.162, "standard_error": 0.005, "cells": 4}, "static_dielectric_constant": {"mean": 6.023, "standard_error": 0.114, "cells": 4}, "tauc_gap_ev": {"mean": 2.511, "standard_error": 0.046, "cells": 4}, "mean_coordination": {"mean": 2.76, "standard_error": 0.0, "cells": 6}, "mean_bond_length_angstrom": {"mean": 2.297, "standard_error": 0.001, "cells": 6}, "formation_energy_ev_per_atom": {"mean": -0.363, "standard_error": 0.004, "cells": 6}, "reuss_lower_bound_on_youngs_modulus_gpa": 12.721, "neighbours": {"Se": {"Si": {"number": 2.008, "median_distance_angstrom": 2.291}}, "Si": {"Se": {"number": 3.276, "median_distance_angstrom": 2.291}, "Si": {"number": 0.702, "median_distance_angstrom": 2.355}}}, "spectrum": {"note": "Near and below the gap it includes the defect states that so fast a quench leaves.", "photon_energy_ev": [1.5, 2.0, 2.5, 3.0, 3.5, 4.0, 4.5, 5.0, 5.5], "epsilon_2": [0.01, 0.218, 0.34, 0.753, 1.68, 3.03, 4.172, 5.205, 6.145]}, "notes_on_the_results": {"remarks": ["HSE06's highest filled and lowest empty levels at Γ, which may be a defect's, lie 1.59, 1.53, 1.88, 1.63 eV apart in the cells. It puts the six levels on each side of the gap 0.56 eV further apart, on average, than r²SCAN does.", "The cells' own indices are 2.173, 2.149, 2.159, 2.168, and those cells' mean density is 3.184 g/cm³."]}, "run_times": ["melt and quench on a learned NEP in LAMMPS, and an anneal on PET-MAD-S 1.6, 6 runs (100 atoms): 1,225 to 1,322 s each on 4 vCPUs (AMD EPYC).", "r²SCAN+rVV10 relaxation in VASP, 6 runs (100 atoms): 233 to 1,842 s each on 16 vCPUs (AMD EPYC, Intel Xeon).", "r²SCAN response to a field in VASP, 4 runs (100 atoms): 773 to 1,692 s each on 16 vCPUs (AMD EPYC, Intel Xeon).", "r²SCAN+rVV10 force constants in VASP, 4 runs (100 atoms): 487 to 758 s each on 16 vCPUs (AMD EPYC).", "r²SCAN+rVV10 elastic constants in VASP, 6 runs (100 atoms): 704 to 1,071 s each on 16 vCPUs (AMD EPYC, Intel Xeon).", "HSE06 levels in VASP, 4 runs (100 atoms): 119 to 158 s each on 16 vCPUs (AMD EPYC, Intel Xeon).", "r²SCAN optical spectrum in VASP, 4 runs (100 atoms): 361 to 708 s each on 16 vCPUs (AMD EPYC)."]}